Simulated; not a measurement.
{"material": "amorphous Ga₅₂Zn₂₇Sn₁₆In₅ oxide", "family": "amorphous oxide semiconductors", "design": {"base": "Ga", "second": "Zn", "second_percent": 27, "third": "In", "third_percent": 5, "fourth": "Sn", "fourth_percent": 16}, "nominal_atomic_percent": {"Ga": 21.27, "In": 2.04, "O": 59.1, "Sn": 6.54, "Zn": 11.04}, "method": "The learned potential PET-MAD-S 1.6 cooled 6 melts of about 102 atoms (starting temperature 2700 to 3600 K) at 59 to 79 K/ps, with its pressure corrected to DFT's, to 45% of their starting temperature, and then to 300 K in a few ps. r²SCAN+rVV10 then relaxed each glass's atoms and volume at 0 K. Springs kept the hot anions from pairing. So fast a quench leaves more disorder than a real glass has, and the composition may really crystallise or unmix. VASP then calculated the cells in r²SCAN+rVV10 at one k-point, without spin. A cell counts as relaxed if no force is over 0.15 eV/Å. A learned potential proposes how the ions follow a strain or a field, and directions in which it slides are pinned. That can leave one cell's modulus a fifth too high. The moduli are Voigt's averages, an upper bound. Neighbours are counted within 1.32 times the cation's usual distance to its three nearest anions, and their means are over the cations. The mean bond length averages each kind of bond's median. The formation energy is from the elements' crystals and molecules, whose runs had their own cutoff and k-meshes, with no correction. The electrons' responses are plain r²SCAN's. ε∞ is from our DFT code, by perturbation theory on a 3×3×3 mesh, with the cells as VASP had relaxed them. The ions' part of κ is VASP's, with Born charges from a finite field at one k-point. The spectrum is VASP's, of independent electrons on a 3×3×3 mesh, with the empty bands raised by HSE06's shift. Tauc's line is fitted where α is 30,000 to 200,000 per cm, and no gap is given where it ends well below the cells' lowest transitions. The index is at 633 nm, from our DFT code's ε∞, with that spectrum's dispersion.", "check_against_measurements": {"summary": "Against measurements on dense films and bulk glasses of oxides and oxynitrides, this method's mean error, and its root-mean-square error in a change, were: density 1% low and 5% (45 cases); Young's modulus 18% low and 21% (29 cases); index 1% high and 3% (34 cases); dielectric constant κ 3% low and 37% (76 cases); Tauc gap 13% low and 23% (31 cases, and 1 with no value). Over amorphous materials of all sorts, they were 1% high and 2% for 50 bond lengths, and 1% high and 13% for 53 coordination numbers. No formation energy or thermal conductivity was compared. Those cases had ε∞ from VASP's finite field at one k-point, so the index and κ with our DFT code's ε∞ haven't been compared with measurements.", "properties": {"density": {"bar": "met", "least_change_taken_as_resolved": "12%"}, "Young's modulus": {"bar": "missed, with an error in a change of 21% (23% among films), against a bar of 11% and 64% for predicting no change", "least_change_taken_as_resolved": "26%"}, "refractive index": {"bar": "missed, with an error in a change of 4.1% among films, against a bar of 3.5% and 19% for predicting no change", "least_change_taken_as_resolved": "7%"}, "dielectric constant κ": {"bar": "missed, with an error in a change of 37% (45% among films), against a bar of 15% and 90% for predicting no change", "least_change_taken_as_resolved": "57%"}, "mean bond length": {"bar": "missed, with an error in a change of 2.7% among films, against a bar of 2% and 22% for predicting no change", "least_change_taken_as_resolved": "4%"}, "mean coordination number": {"bar": "missed, with an error in a change of 13% (15% among films), against a bar of 10% and 69% for predicting no change", "least_change_taken_as_resolved": "17%"}}}, "density_g_per_cm3": {"mean": 5.693, "standard_error": 0.033, "cells": 6}, "youngs_modulus_gpa": {"mean": 109.149, "standard_error": 4.136, "cells": 5}, "refractive_index": {"mean": 2.013, "standard_error": 0.005, "cells": 4}, "static_dielectric_constant": {"mean": 13.289, "standard_error": 0.35, "cells": 4}, "mean_coordination": {"mean": 4.767, "standard_error": 0.049, "cells": 6}, "mean_bond_length_angstrom": {"mean": 1.966, "standard_error": 0.004, "cells": 6}, "formation_energy_ev_per_atom": {"mean": -1.853, "standard_error": 0.002, "cells": 6}, "reuss_lower_bound_on_youngs_modulus_gpa": 97.879, "neighbours": {"Ga": {"O": {"number": 4.477, "median_distance_angstrom": 1.883}}, "In": {"O": {"number": 6.0, "median_distance_angstrom": 2.154}}, "O": {"Ga": {"number": 1.617, "median_distance_angstrom": 1.883}, "In": {"number": 0.2, "median_distance_angstrom": 2.154}, "Sn": {"number": 0.647, "median_distance_angstrom": 2.064}, "Zn": {"number": 0.833, "median_distance_angstrom": 2.005}}, "Sn": {"O": {"number": 5.825, "median_distance_angstrom": 2.064}}, "Zn": {"O": {"number": 4.478, "median_distance_angstrom": 2.005}}}, "notes_on_the_results": {"remarks": ["Cell 6 gave no elastic constants. They came out unstable, which this method's noise can cause.", "HSE06's highest filled and lowest empty levels at Γ, which may be a defect's, lie 2.81, 2.87, 2.83, 2.73 eV apart in the cells. It puts the six levels on each side of the gap 1.23 eV further apart, on average, than r²SCAN does.", "No Tauc gap is given, since the fitted line ends below the cells' lowest transitions.", "The cells' own indices are 2.010, 2.002, 2.026, 2.014, and those cells' mean density is 5.698 g/cm³."]}, "run_times": ["r²SCAN response to a field in our DFT code, 4 runs (98 to 103 atoms): 27 to 32 s each on one H100."]}